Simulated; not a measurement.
{"formula": "CsTaB2O6", "space_group": "Pmn2_1", "property": "Seebeck coefficient against doping and temperature", "of": {"carriers": "electrons"}, "method": {"name": "Boltzmann equation at a constant relaxation time, on r²SCAN's bands with spin–orbit coupling", "program": "The DFT code and BoltzTraP2 26.3.1", "known_error": "In our only tests with gaps over 1 eV in r²SCAN, on three oxides and TiCoSb, whose gaps reach 2.2 eV, it fell short of all 14 measured coefficients, typically by a third. Our checks add no k-points between the lines that a note describes, so a value can occasionally be off by several times what they show, above all where many bands cross near an edge, as in a supercell."}, "notes": ["Each mass is that of one parabolic band with as many electrons and the same conductivity or Seebeck coefficient.", "The values without an axis are for grains of all orientations side by side.", "While one sign of carrier conducts, the coefficient depends on how the relaxation time changes with energy, and not on its length. The second set of values has scattering in proportion to the density of states, which in doped crystals missed measurements by more, nearly always falling short, and sometimes had the wrong sign.", "Doping only moves the Fermi level in the static crystal's bands, which is crude at 10²¹ per cm³. Phonon drag and polarons are left out, and whether the crystal can be so doped or so heated isn't calculated.", "The remaining notes are on the crystal's structure and ground state.", "In a wide-gap oxide of Ti, V, Nb, Ta, Mo or W, the gap in r²SCAN is typically 0 to 15% below the measured edge of absorption, by our tests."], "structure": {"cell": {"a": 7.606, "b": 3.91, "c": 9.834}, "sites": [["Cs", "2a", 0, -0.0164, 0], ["Ta", "2a", 0, 0.5592, 0.3852], ["B", "4b", 0.1626, 0.4938, 0.6741], ["O", "2a", 0, 0.0382, 0.3827], ["O", "2a", 0, 0.4806, 0.7402], ["O", "4b", 0.1756, 0.5334, 0.5378], ["O", "4b", 0.1914, 0.5368, 0.2517]], "relaxed_in": "r²SCAN", "starting_structure": "a measured one from the Crystallography Open Database"}, "values": {"net_doping_per_cm3": [1e+18, 1e+19, 1e+20, 1e+21], "seebeck_coefficient_microvolt_per_K": {"300 K": [-476, -282, -124, -43], "600 K": [-596, -400, -218, -80], "900 K": [-664, -466, -275, -110]}, "seebeck_coefficient_with_scattering_by_density_of_states_microvolt_per_K": {"300 K": [-416, -223, -62, -38], "600 K": [-512, -316, -136, -57], "900 K": [-580, -383, -198, -76]}, "seebeck_coefficient_by_axis_microvolt_per_K": {"a": {"300 K": [-468, -274, -113, -33], "600 K": [-578, -382, -200, -62], "900 K": [-641, -443, -252, -86]}, "b": {"300 K": [-483, -289, -131, -47], "600 K": [-608, -411, -229, -87], "900 K": [-677, -479, -287, -120]}, "c": {"300 K": [-469, -275, -116, -37], "600 K": [-584, -388, -207, -70], "900 K": [-650, -452, -262, -97]}}, "conductivity_over_relaxation_time_1e18_per_ohm_m_s": {"300 K": [0.034, 0.34, 3.2, 26], "600 K": [0.031, 0.31, 2.9, 25], "900 K": [0.028, 0.28, 2.8, 24]}, "conductivity_over_relaxation_time_by_axis_1e18_per_ohm_m_s": {"a": {"300 K": [0.021, 0.21, 1.8, 12], "600 K": [0.017, 0.17, 1.6, 11], "900 K": [0.014, 0.14, 1.4, 10]}, "b": {"300 K": [0.052, 0.52, 5.1, 48], "600 K": [0.05, 0.5, 5.0, 48], "900 K": [0.049, 0.49, 4.9, 47]}, "c": {"300 K": [0.029, 0.29, 2.6, 18], "600 K": [0.024, 0.24, 2.3, 17], "900 K": [0.021, 0.21, 2.0, 16]}}, "fermi_level_above_the_conduction_band_bottom_eV": {"300 K": [-0.08, -0.01, 0.08, 0.28], "600 K": [-0.22, -0.1, 0.04, 0.27], "900 K": [-0.39, -0.21, -0.02, 0.25]}, "conductivity_mass_in_electron_masses": {"300 K": [0.83, 0.83, 0.89, 1.1], "600 K": [0.92, 0.92, 0.96, 1.1], "900 K": [1.0, 1.0, 1.0, 1.2]}, "seebeck_mass_in_electron_masses": {"300 K": [0.87, 0.88, 1.0, 1.4], "600 K": [1.1, 1.1, 1.2, 1.4], "900 K": [1.2, 1.3, 1.3, 1.3]}, "highest_power_factor_over_relaxation_time_1e10_W_per_m_K2_s": {"300 K": 7.1, "600 K": 19, "900 K": 32}, "doping_at_that_power_factor_per_cm3": {"300 K": 5e+20, "600 K": 5e+20, "900 K": 6e+20}, "seebeck_coefficient_at_that_power_factor_microvolt_per_K": {"300 K": -73, "600 K": -124, "900 K": -146}, "with_a_coefficient_of_at_least_100_microvolt_per_K": {"highest_power_factor_over_relaxation_time_1e10_W_per_m_K2_s": {"300 K": 5.5}, "doping_at_that_power_factor_per_cm3": {"300 K": 2e+20}, "seebeck_coefficient_at_that_power_factor_microvolt_per_K": {"300 K": -101}}, "gap_of_these_bands_eV": 3.91}, "ground_state": {"method": "r²SCAN", "program": "dft", "energy_above_hull_meV_per_atom": 0, "magnetic_order": "none"}, "notes_on_the_results": {"notes": ["The bands have a gap of 3.91 eV, against a gap of 3.96 eV without spin–orbit coupling.", "Within 0.3 eV of their bottom, the conduction bands have minima at Γ (one valley) and at the zone-boundary point k = (0.5, 0, 0.5) (one valley, 0.18 eV higher). Here k is in the reciprocal axes of the conventional cell. Valleys with a barrier of under 15 meV between them count as one. Where two bands cross, the interpolation can make the crossing look like a valley.", "The sums count the calculated bands' states within 1.2 eV of the band edges, with BoltzTraP2's limit on the Fermi function's argument (fd._FD_XMAX) set to 60. For the second set, our script finds the mean squared velocity at each energy in bins of 0.005 meV, on up to eight randomly shifted k-meshes.", "BoltzTraP2 interpolated the bands from 741 k-points that symmetry leaves distinct, and misses further points near the edges by about 1 meV. The crystal's lattice planes lie up to 9.8 Å apart, so each k-point near a band edge was put on a line of 12 across the zone, at right angles to those planes. As a check, the sums were repeated with lines of half as many, and with a Fourier series that is smoother from one line to the next, each time with other random shifts. That changes the given tables of Seebeck coefficients and conductivities by 4% or less, with a coefficient's size taken as at least 86 μV/K and at most 500.", "The highest power factor is sought among the dopings of 10¹⁷ to 10²¹ per cm³ that give the coefficient the carriers' own sign, and leave the Fermi level within 0.5 eV of the gap. At 300 K its coefficient is under 100 μV/K in size, so the carriers' own conduction of heat would leave a poor thermoelectric."]}, "run_times": {"this_property": ["r²SCAN+SOC single point with band energies, 3 runs (20 atoms, 36 k-points): from 21 s (bands at 36 k-points) to 99 s (bands at 176 k-points) on 16 vCPUs (AMD EPYC), summing to 3.1 min.", "r²SCAN+SOC single point with band energies, 2 runs (20 atoms, 36 k-points): 3.3 min (bands at 233 k-points) and 6.8 min (bands at 232 k-points) on 16 vCPUs (Intel Xeon).", "BoltzTraP2, band interpolation and Boltzmann transport, 3 runs (20 atoms, 34 bands): from 44 s to 51 s (both of those: 741 irreducible k-points) on 4 vCPUs (AMD EPYC), summing to 2.4 min.", "BoltzTraP2, band interpolation and search for valleys (20 atoms, 34 bands, 282 irreducible k-points): 3 s on 4 vCPUs (Intel Xeon).", "Together these used 3.7 vCPU-hours."]}}